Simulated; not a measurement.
{"formula": "Cs2ScV3F12", "space_group": "R-3m", "property": "magnetocrystalline anisotropy and orbital moments", "method": {"name": "r²SCAN with spin–orbit coupling, in the projected form, by second variation, without the spins' canting", "program": "dft", "known_error": "Our tests hardly cover such a crystal, and so don't give its error. r²SCAN has no unique form for spins that can tilt. On 60 random magnets with small cells, in the DFT code but with older PAW data and coarser k-meshes, the spin–orbit part in its multicollinear form, which we trust less, differed from the projected form's by a median of 21%, and had the other sign for 6."}, "notes": ["These values belong to the calculated collinear order, which may well not be the real one, and another order would have others.", "The anisotropy is for 0 K, and includes the dipolar energy. We haven't tested the orbital moments against measurements.", "The remaining notes are on the crystal's structure and ground state.", "r²SCAN+U can choose the wrong magnetic order, or give one to a crystal that really has none."], "caution": "Some of these results are doubtful; see the notes after them.", "structure": {"cell": {"a": 7.45, "c": 18.659}, "sites": [["Cs", "6c", 0, 0, 0.379], ["Sc", "3a", 0, 0, 0], ["V", "9d", 0.5, 0, 0.5], ["F", "18h", 0.1292, 0.8708, 0.94], ["F", "18h", 0.1288, 0.8712, 0.191]], "relaxed_in": "r²SCAN+U (U = 1 eV on V)", "starting_structure": "a calculated one from the Alexandria database"}, "values": {"anisotropy_constant_MJ_per_m3": -0.24, "anisotropy_energy_meV_per_magnetic_atom": -0.15, "easy_plane_at_right_angles_to": "c", "direction_is_clear_of_the_known_error": null, "field_that_turns_it_out_of_the_plane_T": 1.9, "spin_magnetisation_T": 0.31, "orbital_moments_μB": {"spins along c": {"V": -0.022}, "spins along a": {"V": -0.039}}}, "ground_state": {"method": "r²SCAN+U", "program": "dft", "energy_above_hull_meV_per_atom": 0, "magnetic_order": "ferromagnetic", "kind_of_order_is_decided_in_this_method": false}, "notes_on_the_results": {"notes": ["These values may be far off, even in sign, since it is an insulator whose V has 2 of one spin's d orbitals, and none of the other's, over 80% full.", "Spin–orbit coupling is added to the collinear state by second variation. In r²SCAN the spin moments within atomic spheres are V 2.02 μB. This calculation leaves out the U, so its moments and gap differ from the ground state's. Without spin–orbit coupling, and on a rough k-mesh, the gap is about 0.1 eV, though the ground state's bands touch or overlap between its points.", "The spins come out lying in the plane at right angles to c. Along c they cost 0.149 meV per magnetic atom more, so K = −0.240 MJ/m³, to within about 0.001 from the k-points and their smearing. In our tests on insulators semilocal functionals have missed by as much as this K, so which direction is easiest is in some doubt.", "In meV per magnetic atom, the energy along a less that along c is made of −0.131 from spin–orbit coupling in second variation and −0.019 from the dipolar fields between the atoms (without a sample's shape). Half the change in each element's spin–orbit energy is Cs +0.001, Sc +0.000, V −0.121, F −0.010. That splits what two elements cause together equally between them, and would add up to the first part if second order were exact.", "Orbital moments are means over a site's atoms, projected on orthogonalised (Löwdin) atomic orbitals, in second variation, and positive where parallel to the atom's spin.", "As a magnet it has no easy axis, and so no magnetic hardness.", "The dipolar part is summed over the spin density of the run without spin–orbit coupling. It leaves out each atom's field on itself, taking an atom to be all the points that lie nearest to it.", "In its projected form, r²SCAN sees the spin density only along the direction that is being tested, so a tilt of the spins away from that direction has no exchange field. Symmetry lets the spins cant when they lie along some of these directions. The projected form leaves out the energy of that canting, which can exceed the whole anisotropy, and reverse its sign. Second variation in the multicollinear form, which includes canting but can also give an ion a false anisotropy, above all one of spin ½, would make the whole energy along a less that along c −0.119 meV per magnetic atom, in place of −0.149.", "The finest k-mesh has 1,000 points, with a smearing of 0.1 eV. The directions are compared by their free energies at that smearing. The PAW data and the cutoff, of 627 eV, are the defaults of the DFT code.", "The remaining notes are on the crystal's structure and ground state.", "The magnetic order is undecided, since the lowest states are too close to rank with confidence.", "The crystal comes out as a metal with its U, which suits insulators: a U favours moments, and an order of charges or orbitals that would open a gap can be missed."]}, "run_times": {"this_property": ["r²SCAN single point (18 atoms, 5×5×5 k-mesh, spin-polarised): 37 s on 4 vCPUs (Intel Xeon).", "NumPy and SciPy, dipolar sum over the spin density: 19 s on 4 vCPUs (Intel Xeon).", "r²SCAN single point with force-theorem magnetic anisotropy, continued from the converged state, 2 runs (18 atoms, 5×5×5 k-mesh, 10×10×10 k-mesh for the non-self-consistent bands, spin-polarised): 5.4 to 6.5 min each on 4 vCPUs (Intel Xeon).", "Together these used 51 vCPU-minutes."]}}